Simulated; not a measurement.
{"formula": "Cs2U3RuO12", "space_group": "R-3m", "property": "magnetic ground state among collinear orders", "method": {"name": "r²SCAN", "program": "dft", "known_error": "On insulators without a U in our tests, it told rightly whether a magnet has a net moment or is an antiferromagnet in 124 of 135, missed measured ordered moments by 0.4 μB on average, and gave an order to 9 of 22 that really have none. Its competing phases and elements may have used any of our builds. Put on one zero, their energies agreed within 0.13 meV per atom in nine of ten, but about one magnetic run in fifty ended in another state."}, "notes": ["The moments are spins alone, and a site's is that within a sphere whose radius is about 0.4 of its atom's shortest bond. That holds only a third to three quarters of a 4d or 5d ion's spin.", "A label such as O1 counts that element's sites, in the structure's order.", "The values with spin–orbit coupling rest on a further run, with no atom moved and the spins started along c. All the others leave it out.", "The magnetic orders were compared without spin–orbit coupling, which is strong on Ru, and can change which is lowest."], "caution": "Some of these results are doubtful; see the notes after them.", "values": {"magnetic_order": "antiferromagnetic", "kind_of_order_is_decided_in_this_method": true, "net_moment_μB_per_formula_unit": 0.0, "site_moments_μB": {"U": [0.08, -0.08, 0.0], "Ru": [1.05, -1.05], "O1": [0.13, -0.13, 0.0]}, "with_spin_orbit": {"sizes_of_spin_moments_μB": {"Ru": 1.05}}, "without_it_on_the_same_k_points": {"sizes_of_spin_moments_μB": {"Ru": 1.05}}, "list_of_orders_from_another_structure_or_filling": [{"order": "spins opposed in 1/3 of the Ru–Ru pairs at 7.55 Å", "energy_meV_per_magnetic_atom": -21}, {"order": "the ground state's order (spins opposed in 2/3 of the Ru–Ru pairs at 7.55 Å)", "energy_meV_per_magnetic_atom": -16.8}, {"order": "parallel spins", "energy_meV_per_magnetic_atom": 0}, {"order": "spins opposed in all of the Ru–Ru pairs at 7.55 Å", "energy_meV_per_magnetic_atom": 45}]}, "structure": {"cell": {"a": 7.885, "c": 18.05}, "sites": [["Cs", "6c", 0, 0, 0.3717], ["U", "9d", 0.5, 0, 0.5], ["Ru", "3a", 0, 0, 0], ["O", "18h", 0.1191, 0.8809, 0.9385], ["O", "18h", 0.1272, 0.8728, 0.1944]], "relaxed_in": "r²SCAN", "starting_structure": "a calculated one from the Alexandria database"}, "ground_state": {"method": "r²SCAN", "program": "dft", "energy_above_hull_meV_per_atom": 16}, "notes_on_the_results": {"notes": ["By their coarse meshes of k-points, the list's energies can be several meV off.", "The runs in the list of orders had another structure, spin state or filling of the orbitals than the ground state, so their energies don't measure the coupling of its spins.", "Spins are opposed in 2/3 of the Ru–Ru pairs at 7.54 Å and in 2/3 at 7.88 Å. The spins form alternating (012) layers, 5.4 Å apart. With its spins parallel, the net moment is 2.00 μB per formula unit, which counts the spin outside the spheres too.", "This is the lowest state found from seven collinear starts. The list's distances and energies, per Ru, are from rougher runs with fewer k-points, on the structure to which parallel spins first relaxed. With the two compared states relaxed and with the full k-points, this state lies 4.1 meV per Ru below parallel spins. The order that is lowest in the list ends 1.0 meV per Ru above this one. The list leaves out the state without moments, which lies at +569. In the list, the states at −21, 0 and +45 are metals.", "Parallel spins gain 104 meV per Ru on leaving the crystal's symmetry, under which the electrons share a degenerate level's orbitals equally. That comes from filling some of those orbitals rather than others, together with the distortion, and mostly from the filling if the atoms hardly move. The comparison of the orders allows for it.", "In its magnetic order, a distortion strains the crystal by up to 0.3% and shifts atoms by up to 0.08 Å, which is averaged out in the structure that is given. Before that averaging, Ru has 6 O (2 at 1.91 and 4 at 2.00 Å).", "The ground state's band edges weren't searched for again with spin–orbit coupling, so its gap with that may be too wide.", "Without a U, the gap in r²SCAN of a compound with moments on an open d shell can be several times too narrow."]}}